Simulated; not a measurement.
{"formula": "K2Sb2Se5", "space_group": "P-1", "property": "Bader charges", "method": {"name": "r²SCAN+rVV10, with Bader's analysis of the density", "program": "our DFT code", "known_error": "In our tests on over 100 crystals, our DFT code's and VASP's mean charges of an element differed by 0.01 e in the median, and by about 0.3 e at most, in perchlorates, where our DFT code's match a calculation with all the electrons."}, "notes": ["Sites are numbered by element in the order of the structure's list, and are given only where an element's atoms differ by 0.05 e or more.", "A Bader charge is not an oxidation state: in a salt it's usually smaller, and in an alloy it also counts how the atoms share the space.", "Our own script averages the atoms' charges, and gives any maximum of the density on a bond between two like atoms of a non-metal or metalloid to those atoms.", "The values leave out spin–orbit coupling.", "The remaining notes are on the crystal's structure and ground state.", "Without spin–orbit coupling, a narrow gap in r²SCAN+rVV10 of a compound of Sb, Te, Hg or Tl can be too wide as well as too narrow."], "structure": {"cell": {"a": 5.842, "b": 7.181, "c": 7.836, "alpha": 107.86, "beta": 112.94, "gamma": 88.96}, "sites": [["K", "2i", 0.432, 0.1878, 0.8556], ["Sb", "2i", 0.1465, 0.3165, 0.3373], ["Se", "1a", 0, 0, 0], ["Se", "2i", 0.084, 0.5923, 0.1742], ["Se", "2i", 0.2866, 0.7015, 0.6457]], "relaxed_in": "r²SCAN+rVV10", "starting_structure": "a calculated one from the Alexandria database"}, "values": {"mean_charges_e": {"K": 0.83, "Sb": 0.93, "Se": -0.7}, "charges_of_unlike_sites_e": {"Se1": -0.97, "Se2": -0.43, "Se3": -0.84}, "mean_basin_volumes_Å3": {"K": 23.3, "Sb": 28.3, "Se": 35.4}}, "ground_state": {"method": "r²SCAN+rVV10", "program": "our DFT code", "energy_above_hull_meV_per_atom": 82, "magnetic_order": "none"}, "notes_on_the_results": {"notes": ["The basins leave out 2% of the cell, where the density is under 0.001 electrons per bohr³."]}, "run_times": {"this_property": ["Our DFT code, r²SCAN+rVV10 single point with Bader charges (9 atoms, 160 k-points): 23 s on 16 vCPUs (Intel Xeon)."]}}